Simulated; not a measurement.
{"fragment": "CH2CCC", "formula": "C4H2", "face": "CoSi(100)", "about": "Part of a network of reactions for the thermal atomic layer deposition of CoSi on itself. The slab was cut from the crystal at rev-vdW-DF2's lattice (a = 4.419 Å), and is 7.5 Å thick, with its lowest 50% of atoms held and Co and Si outermost. In rev-vdW-DF2 it had the lowest surface energy, by only 1 to 3%, of 29 endings of 6 low-index faces that aren't polar, each in its smallest cell, at chemical potentials midway between those of the film's equilibria with its two neighbouring solids. In rev-vdW-DF2's tests of this slab with Cl, CO and an adatom, a finer k-mesh than the energies' moved an energy of adsorption by up to 0.008 eV (0.5%), a wider cell (where the site was the same) by 0.005 eV (0.3%), and more held layers by 0.01 eV (0.7%), where the percentages are of those energies' mean size. The clean slab has no moment in rev-vdW-DF2, but r²SCAN+rVV10 has a magnetic state that is 20 meV an atom lower, which isn't used.", "method": "Plane-wave PAW DFT. rev-vdW-DF2 made the structures and vibrations, from starts that learned potentials proposed, and r²SCAN+rVV10, optB88-vdW and RPBE are single points on those structures. optB88-vdW is close kin to rev-vdW-DF2, so their agreement shows little, and RPBE has no dispersion, so it binds large fragments too weakly. A star marks what is adsorbed. Each fragment is alone in its cell on a clean face, where a film that grows is crowded and rough. Energies are electronic, with no zero-point energy unless they say so. The slab is Co48Si48, with its lowest 48 atoms held, in a cell of 1.17 nm² by 22.5 Å, with a dipole correction. Its k-mesh is 2×2 shifted for structures and 3×3 for energies, which are extrapolated from a Gaussian smearing of 0.2 eV. Each energy had a search for lower electronic states. rev-vdW-DF2's also tested for a magnet, and the other methods have spin only where it found one. Free molecules and solids were relaxed in rev-vdW-DF2 too, in cells and meshes of their own, and each method has one cutoff for them and the slab. Atoms count as bonded within 1.22 times the sum of their covalent radii plus 0.1 Å, and hollows of different stacking aren't told apart. Wavenumbers are with the slab held still, so by the reduced mass the stretch of a bond to one of its atoms is too low, by up to about half where that atom is much the lighter.", "search": "The learned potential PET-MAD relaxed 112 starts, which were made by docking it at random sites. It then tried 64 changes to the lowest. Another learned potential relaxed 144 more starts. DFT relaxed 5 of the proposed structures.", "known_errors": ["Against 9 binding energies of H, O and small molecules on Ru, Rh and Ir, derived from measurements, the mean absolute error was 0.33 eV (29% of the mean size) in rev-vdW-DF2, 0.49 (43%) in r²SCAN+rVV10, 0.33 (29%) in optB88-vdW and 0.29 (25%) in RPBE. In rev-vdW-DF2, all of them were too strong. RPBE's error is mostly that of NH₃ and two alkanes, which it binds too weakly or not at all. In rev-vdW-DF2, 7 differences between them of over 0.2 eV (0.61 on average) were 25% off, and 100% had the right sign. So rev-vdW-DF2 missed our pass mark (0.2 eV and 25%, with differences under 50% off and 85% right in sign). Trends between faces are barely tested. No measured case had a halogen, a precursor or a large ligand, or was on Mo or a compound.", "A random 75 early fragments were searched again, about three times as hard and from another seed. In rev-vdW-DF2 that found a state over 0.1 eV lower (3% of a mean formation energy) in 6 of them, by at most 0.8 eV. The larger ones among them had had about 50 to 65 starts on PET-MAD, where later ones have 112."], "formation_energy_eV": {"reaction": "4 CH4(g) → CH2CCC* + 7 H2(g)", "rev-vdW-DF2": 5.68, "r²SCAN+rVV10": 6.17, "optB88-vdW": 5.77, "RPBE": 7.04, "range": "1.36 eV, 22% of their mean size (0.49 eV without RPBE)", "signs": "agree"}, "in_rev-vdW-DF2": {"bonded": "C to 2 Co and 1 Si (×2); C to 1 Co and 1 Si; C to 1 Co", "bonds_to_the_slab_Å": {"C1–Si(s)": [1.82], "C1–Co(s)": [1.99, 2.14], "C2–Co(s)": [2.06, 2.09], "C2–Si(s)": [2.19], "C3–Si(s)": [1.88], "C3–Co(s)": [2.1], "C4–Co(s)": [2.09]}, "own_bonds_Å": {"C1–C2": 1.35, "C2–C3": 1.48, "C3–C4": 1.41, "C4–H5": 1.09, "C4–H6": 1.09}, "bader_charge_e": -2.12, "bader_charges_e": {"C1": -0.94, "C2": -0.43, "C3": -0.73, "C4": -0.12, "H5": 0.05, "H6": 0.04}, "work_function_eV": {"clean": 4.79, "with_it": 4.65}, "d_band_centre_of_the_bonded_atoms_when_clean_eV": -1.15, "largest_move_of_a_slab_atom_Å": 0.31, "wavenumbers_cm-1": "191 269 309 339 352 392 452 561 582 670 809 867 1059 1263 1422 1526 3014 3099", "poses_and_their_eV_above_it_on_the_structures_mesh": [["C to 2 Co and 1 Si (×2); C to 1 Co and 1 Si; C to 1 Co", 0.0], ["C to 2 Co and 1 Si (×2); C to 1 Co and 1 Si; C to 1 Co", 0.06], ["C to 2 Co and 2 Si; C to 2 Co and 1 Si; C to 1 Co and 1 Si; C to 1 Co", 0.23], ["C to 2 Co and 2 Si; C to 2 Co and 1 Si; C to 1 Co and 1 Si; C to 1 Si", 0.39], ["C to 2 Co and 2 Si; C to 2 Co and 1 Si; C to 1 Co and 1 Si; C to 1 Co", 0.4]], "structure_Å": "C1 0.00 0.00 1.03; C2 1.26 0.48 0.91; C3 2.25 1.52 1.26; C4 3.40 1.43 2.06; H5 3.82 2.35 2.50; H6 3.60 0.51 2.62; Co(s) 0.23 1.04 -0.83; Si(s) -1.52 -0.36 0.09; Co(s) 1.02 -1.33 -0.05; Si(s) 2.48 0.16 -0.89; Si(s) 1.84 2.97 0.13; Co(s) 3.97 1.57 0.06"}, "run_times": ["a search for a fragment's poses with the learned potential PET-MAD (102 atoms): 698 s on 16 vCPUs (AMD EPYC).", "relaxations with a learned potential, and not DFT (102 atoms): 23 s on one shared H100.", "rev-vdW-DF2 relaxation of a slab, 6 runs (96 to 102 atoms): 26 to 189 s each on 16 vCPUs (AMD EPYC).", "rev-vdW-DF2 single point on a slab, with a search for lower electronic states, 3 runs (96 to 102 atoms): 20 to 635 s each on 16 vCPUs (AMD EPYC).", "r²SCAN+rVV10 single point on a slab, with a search for lower electronic states, 2 runs (96 to 102 atoms): 140 to 261 s each on 16 vCPUs (AMD EPYC).", "optB88-vdW single point on a slab, with a search for lower electronic states, 2 runs (96 to 102 atoms): 38 to 63 s each on 16 vCPUs (AMD EPYC).", "RPBE single point on a slab, with a search for lower electronic states, 2 runs (96 to 102 atoms): 33 to 53 s each on 16 vCPUs (AMD EPYC).", "rev-vdW-DF2 force constants of an adsorbate by finite differences in the DFT code (102 atoms): 605 s on 16 vCPUs (AMD EPYC)."]}